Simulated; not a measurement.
{"formula": "Y2Cu2Ag", "space_group": "Cmmm", "property": "Bader charges", "method": {"name": "r²SCAN, with Bader's analysis of the density", "program": "our DFT code", "known_error": "In our tests on over 100 crystals, our DFT code's and VASP's mean charges of an element differed by 0.01 e in the median, and by about 0.3 e at most, in perchlorates, where our DFT code's match a calculation with all the electrons."}, "notes": ["A Bader charge is not an oxidation state: in a salt it's usually smaller, and in an alloy it also counts how the atoms share the space.", "Our own script averages the atoms' charges, and gives any maximum of the density on a bond between two like atoms of a non-metal or metalloid to those atoms.", "Electrons between the atoms, as in an electride, count as an atom's unless the density has a maximum there."], "structure": {"cell": {"a": 4, "b": 14.072, "c": 3.617}, "sites": [["Y", "4i", 0, 0.1269, 0], ["Cu", "4j", 0, 0.2989, 0.5], ["Ag", "2c", 0.5, 0, 0.5]], "relaxed_in": "r²SCAN", "starting_structure": "a calculated one from the Alexandria database"}, "values": {"mean_charges_e": {"Y": 1.63, "Cu": -0.97, "Ag": -1.31}, "mean_basin_volumes_Å3": {"Y": 16.5, "Cu": 19.6, "Ag": 29.5}}, "ground_state": {"method": "r²SCAN", "program": "our DFT code", "energy_above_hull_meV_per_atom": 7, "magnetic_order": "none"}, "run_times": {"this_property": ["Our DFT code, r²SCAN single point with Bader charges (5 atoms, 880 k-points): 21 s on 4 vCPUs (AMD EPYC)."]}}